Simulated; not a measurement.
{"formula": "SrLaCoO4", "space_group": "I4mm", "property": "Bader charges", "method": {"name": "r²SCAN+U (U = 2.3 eV on Co), with Bader's analysis of the density", "program": "our DFT code", "known_error": "In our tests on over 100 crystals, our DFT code's and VASP's mean charges of an element differed by 0.01 e in the median, and by about 0.3 e at most, in perchlorates, where our DFT code's match a calculation with all the electrons."}, "notes": ["Sites are numbered by element in the order of the structure's list, and are given only where an element's atoms differ by 0.05 e or more.", "A Bader charge is not an oxidation state: in a salt it's usually smaller, and in an alloy it also counts how the atoms share the space.", "Our own script averages the atoms' charges, and gives any maximum of the density on a bond between two like atoms of a non-metal or metalloid to those atoms.", "The remaining notes are on the crystal's structure and ground state.", "In a compound of low-spin Fe, Co or Ni without moments, the gap in r²SCAN+U can be too wide as well as too narrow."], "values": {"mean_charges_e": {"Sr": 1.58, "La": 2.1, "Co": 1.5, "O": -1.29}, "charges_of_unlike_sites_e": {"O1": -1.34, "O2": -1.33, "O3": -1.25}, "mean_basin_volumes_Å3": {"Sr": 15.4, "La": 17.7, "Co": 7.1, "O": 12.2}}, "structure": {"cell": {"a": 3.801, "c": 12.308}, "sites": [["Sr", "2a", 0, 0, 0], ["La", "2a", 0, 0, 0.2797], ["Co", "2a", 0, 0, 0.6352], ["O", "2a", 0, 0, 0.4755], ["O", "2a", 0, 0, 0.7988], ["O", "4b", 0, 0.5, 0.1455]], "relaxed_in": "r²SCAN+U (U = 2.3 eV on Co)", "starting_structure": "a calculated one from the Materials Project"}, "ground_state": {"method": "r²SCAN+U", "program": "our DFT code", "energy_above_hull_meV_per_atom": 6, "magnetic_order": "none"}, "notes_on_the_results": {"notes": ["The remaining notes are on the crystal's structure and ground state.", "The crystal lies 6 meV per atom above another structure of this formula, one from our own calculations in space group C2/m."]}, "run_times": {"this_property": ["Our DFT code, r²SCAN+U single point with Bader charges (7 atoms, 400 k-points): 19 s on 4 vCPUs (AMD EPYC)."]}}